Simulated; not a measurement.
{"formula": "La6Co13Sn", "space_group": "I4/mcm", "property": "magnetic ground state among collinear orders", "method": {"name": "r²SCAN", "program": "dft", "known_error": "On metals of V to Ni other than oxides and halides in our tests, it told rightly whether a magnet has a net moment or is an antiferromagnet in 82 of 96, made strong magnets' net moments 14% too large on average, and gave moments to 13 of 22 that have no magnetic order. Its competing phases and elements may have used any of our builds. Put on one zero, their energies agreed within 0.13 meV per atom in nine of ten, but about one magnetic run in fifty ended in another state."}, "notes": ["The moments are spins alone, and a site's is that within a sphere whose radius is about 0.4 of its atom's shortest bond.", "A label such as La1 counts that element's sites, in the structure's order.", "The values with spin–orbit coupling rest on a further run, with no atom moved and the spins started along c. All the others leave it out.", "Moments that are too large can reverse the polarisation's sign, as they do in iron.", "r²SCAN puts the magnetic metals Cr, Fe and Co too low in energy beside many of their compounds, so one that has been made can seem unstable, most of all where that element is among its competing phases.", "In our tests r²SCAN made most magnetic metals' net moments too large, a few by over half. A weak moment can be several times too large, and even a large one may not be real."], "caution": "Some of these results are doubtful; see the notes after them.", "values": {"magnetic_order": "ferromagnetic", "kind_of_order_is_decided_in_this_method": true, "net_moment_μB_per_formula_unit": 20.84, "magnetisation_T": 0.64, "site_moments_μB": {"La1": -0.27, "Co1": 1.56, "Co2": 1.84, "Co3": 1.9, "Co4": 1.88, "Sn": -0.04}, "spin_polarisation_at_fermi_level_percent": -31, "with_spin_orbit": {"sizes_of_spin_moments_μB": {"La": {"from": 0.02, "to": 0.27}, "Co": {"from": 1.56, "to": 1.89}}, "net_spin_moment_μB_per_formula_unit": 20.81}, "without_it_on_the_same_k_points": {"sizes_of_spin_moments_μB": {"La": {"from": 0.02, "to": 0.27}, "Co": {"from": 1.56, "to": 1.89}}, "net_spin_moment_μB_per_formula_unit": 20.81}, "list_of_orders": [{"order": "parallel spins", "energy_meV_per_magnetic_atom": 0}, {"order": "spins opposed in none of the Co1–Co2 pairs at 2.36 Å, none of the Co1–Co3 pairs at 2.42 Å, none of the Co2–Co4 pairs at 2.44 Å and all of the Co3–Co3 pairs at 8.13 Å", "energy_meV_per_magnetic_atom": 14.7}, {"order": "spins opposed in none of the Co1–Co2 pairs at 2.36 Å, half of the Co1–Co3 pairs at 2.42 Å, none of the Co2–Co4 pairs at 2.44 Å and all of the Co3–Co3 pairs at 8.13 Å", "energy_meV_per_magnetic_atom": 110}, {"order": "spins opposed in all of the Co1–Co2 pairs at 2.36 Å, all of the Co1–Co3 pairs at 2.42 Å, all of the Co2–Co4 pairs at 2.44 Å and none of the Co3–Co3 pairs at 8.13 Å (0.7 to 1.8 μB on Co)", "energy_meV_per_magnetic_atom": 223}]}, "structure": {"cell": {"a": 7.942, "c": 24.147}, "sites": [["La", "8f", 0, 0, 0.1031], ["La", "16l", 0.1572, 0.6572, 0.1831], ["Co", "4d", 0, 0.5, 0], ["Co", "16k", 0.0641, 0.2094, 0], ["Co", "16l", 0.1122, 0.6122, 0.4143], ["Co", "16l", 0.1792, 0.6792, 0.0546], ["Sn", "4a", 0, 0, 0.25]], "relaxed_in": "r²SCAN", "starting_structure": "a calculated one from the Materials Project"}, "ground_state": {"method": "r²SCAN", "program": "dft", "energy_above_hull_meV_per_atom": 11}, "notes_on_the_results": {"notes": ["By their coarse meshes of k-points, the list's energies can be several meV off.", "The polarisation is averaged over about 0.1 eV, and is negative since it favours the minority spin.", "The opposed moments on La are too small to count in the order's name, and over 0.5 μB they would make it ferrimagnetic.", "This is the lowest state found from 28 collinear starts. The list's distances and energies, per Co, are from rougher runs with fewer k-points, on the structure relaxed from parallel spins. With the two compared states relaxed and with the full k-points, the best other state lies 13.9 meV per Co higher. The list leaves out further states, from +209 up."]}}